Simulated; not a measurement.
{"formula": "Ni3Sn2", "space_group": "Pnma", "property": "surface energy and work function", "of": {"face": "(0 0 1)", "termination": "Sn, with 3 Ni at 0.13 Å beneath it as cut"}, "method": {"name": "r²SCAN on a slab", "program": "dft", "known_error": "In our r²SCAN tests, work functions were 0.2 eV too low on average and up to 0.7 (37 faces of 16 crystals), and five elements' mean surface energies within 21% of measurement; compounds' are untested."}, "notes": ["The slab has no spin, so any moment that Ni would take up at the face is left out.", "The surface stress is rough: in our test on one face of a metal, it went from 0.8 to 1.9 N/m with the mesh and the thickness.", "The cut breaks 27.3 Ni–Sn (2.49 to 2.88 Å) and 10.9 Ni–Ni (2.68 Å) bonds per nm², for the two new faces together.", "The slab is bare and stoichiometric. A learned potential (PET-OMat) chose its cut and starting positions, from which r²SCAN relaxed it. A reconstruction may have been missed, and no other thickness was tried.", "The values leave out spin–orbit coupling."], "caution": "The crystal's structure or ground state is in some doubt; see the notes after the results.", "structure": {"cell": {"a": 7.094, "b": 5.159, "c": 8.115}, "sites": [["Ni", "4c", 0.0921, 0.25, 0.1277], ["Ni", "8d", 0.2356, 0.5042, 0.876], ["Sn", "4c", 0.4039, 0.25, 0.6407], ["Sn", "4c", 0.4393, 0.25, 0.0963]], "relaxed_in": "r²SCAN", "starting_structure": "a calculated one from the Materials Project", "slab": {"atoms": 40, "thickness_A": 16.2, "surface_cell": {"a": 5.16, "b": 7.09, "gamma": 90.0}}}, "values": {"surface_energy_J_per_m2": 1.29, "work_function_eV": 4.7, "tensile_surface_stress_averaged_over_directions_N_per_m": 1.7, "outer_atoms_move_out_from_slab_middle_A": {"Sn": 0.12}}, "ground_state": {"method": "r²SCAN", "program": "dft", "energy_above_hull_meV_per_atom": 0, "magnetic_order": "none"}, "notes_on_the_results": {"notes": ["Another cut of this face gives 1.32 J/m².", "The remaining notes are on the crystal's structure and ground state.", "Learned potentials relaxed some other structures of this formula and put them higher, and DFT didn't calculate them, so one may still be lower."]}, "run_times": {"this_property": ["The learned potential PET-OMat, first guess at the structure, which DFT may not use (20 atoms): 7 s on 4 vCPUs (Intel Xeon).", "The learned potential PET-OMat, screening and relaxations of candidate slabs, 3 runs (at most 112 atoms): from 91 s (1 face) to 3.5 min (14 faces) on 16 vCPUs, summing to 6.8 min.", "r²SCAN relaxation in a fixed cell, 5 runs (40 atoms, cell with vacuum): from 36 s (35 k-points, 5 steps) to 79 s (42 k-points, 4 steps) on 16 vCPUs (AMD EPYC), summing to 4.3 min.", "r²SCAN single point, 8 runs: from 37 s (20 atoms, 704 k-points) to 2.0 min (40 atoms, 88 k-points, cell with vacuum) on 16 vCPUs (AMD EPYC), summing to 9.0 min.", "Together these used 5.4 vCPU-hours.", "These runs were for 5 cuts of its faces together."]}}